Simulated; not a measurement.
{"formula": "Ta2Ru3Sn2", "space_group": "R3m", "property": "second-order optical susceptibility", "method": {"name": "r²SCAN perturbation theory to third order, for the electrons at low frequency with the ions held", "program": "The DFT code, with our own scripts for the figures over directions", "known_error": "In our tests on CdTe, ZnGeP₂, GaAs and ZnO, whose gaps in r²SCAN are under 1.5 eV, the largest entries were 1.2, 1.2, 1.35 and 3.2 times those measured with infrared light (ZnO's by Zu et al., arXiv:2304.14532), and a smaller entry was far rougher."}, "notes": ["The response has local fields but no excitons, and keeps r²SCAN's own gap, which is about 0.7 eV on its k-mesh, though a mesh can miss the band edges.", "d is half of χ⁽²⁾, in Voigt's notation with x along a and z along c. Symmetry, and Kleinman's at low frequency, gives the entries that aren't listed, and all change sign in the inverted crystal.", "A powder's d is Kurtz and Perry's root mean square over orientations, which ignores phase matching. The largest d is a size, without its sign.", "The values leave out spin–orbit coupling.", "The remaining notes are on the crystal's structure and ground state.", "In an intermetallic compound, boride, carbide or silicide of a transition metal, the gap in r²SCAN can be too wide as well as too narrow."], "values": {"powder_d_pm_per_V": 97.5, "largest_d_with_pump_and_harmonic_polarised_alike_pm_per_V": 230, "light_polarised_for_that_d": "along c", "d_pm_per_V": {"d33": 230, "d31": -56.4, "d22": 15.1}, "refractive_indices_for_light_polarised": {"across c": 5.02, "along c": 4.864}, "miller_ratio_pm_per_V": 0.007}, "structure": {"cell": {"a": 4.431, "c": 21.524}, "sites": [["Ta", "3a", 0, 0, 0], ["Ta", "3a", 0, 0, 0.4939], ["Ru", "3a", 0, 0, 0.1239], ["Ru", "3a", 0, 0, 0.6198], ["Ru", "3a", 0, 0, 0.8724], ["Sn", "3a", 0, 0, 0.254], ["Sn", "3a", 0, 0, 0.743]], "relaxed_in": "r²SCAN", "starting_structure": "a calculated one from the Open Quantum Materials Database"}, "ground_state": {"method": "r²SCAN", "program": "dft", "energy_above_hull_meV_per_atom": 0, "magnetic_order": "none"}, "notes_on_the_results": {"notes": ["Miller's ratio is the powder's d over the cube of the mean linear susceptibility. The run bounds its own numerical error at 0.41 pm/V in an entry of d."]}, "run_times": {"this_property": ["r²SCAN DFPT Raman tensors and χ⁽²⁾ with their ground state (7 atoms, 5×5×5 k-mesh, 8×8×8 k-mesh for the density and further k-points of its own for the field's response): 1.9 min on 16 vCPUs (AMD EPYC)."]}}